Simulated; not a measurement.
{"formula": "Mg2Am3Sb3O14", "space_group": "R-3m", "property": "magnetic ground state among collinear orders", "method": {"name": "r²SCAN", "program": "dft", "known_error": "On compounds of Ce, Yb and the actinides in our tests, it told rightly whether a magnet has a net moment or is an antiferromagnet in 29 of 41, and gave moments to 30 of 43 that have no magnetic order."}, "notes": ["The moments are spins alone, and a site's is that within a sphere whose radius is about 0.4 of its atom's shortest bond.", "A label such as O1 counts that element's sites, in the structure's order.", "The values with spin–orbit coupling rest on a further run, with no atom moved and the spins started along c. All the others leave it out.", "Nearly all the compounds of Am from which the hull is built are copies of like elements' compounds, so a missing competing phase is likelier than usual.", "A partly filled 5f shell has several states in r²SCAN, and a calculation can end in one that is up to 0.1 eV per atom above the lowest, with another gap and another ranking of the magnetic orders. In our tests against measurement, r²SCAN bound trivalent americium too weakly, by about 0.8 eV for each Am atom, and tetravalent by 0.4. So it can make americium divalent where it really isn't.", "The moments on americium are the spins alone, without the orbital moment. In trivalent americium, the usual kind, the orbital moment cancels the spin, so americium may really have no moment.", "r²SCAN puts the filled 5f levels of americium too high and the empty ones too low, so the real gap may be much wider than r²SCAN's, as it was by 1.5 to 2 eV in our tests of three dioxides.", "The ground state's two gaps alone don't show whether spin–orbit coupling has inverted the bands.", "With spin–orbit coupling a gap in r²SCAN is usually too narrow, unless the bands are inverted, so it needn't be nearer the real one than the gap without."], "caution": "Some of these results are doubtful; see the notes after them.", "values": {"magnetic_order": "ferromagnetic", "kind_of_order_is_decided_in_this_method": false, "net_moment_μB_per_formula_unit": 18.0, "magnetisation_T": 0.76, "site_moments_μB": {"Am": 5.44, "O1": -0.06}, "with_spin_orbit": {"sizes_of_spin_moments_μB": {"Am": 5.25}, "net_spin_moment_μB_per_formula_unit": 17.51}, "without_it_on_the_same_k_points": {"sizes_of_spin_moments_μB": {"Am": 5.44}, "net_spin_moment_μB_per_formula_unit": 18.0}, "list_of_orders": [{"order": "spins opposed in none of the Am–Am pairs at 3.70 Å and all at 6.22 Å", "energy_meV_per_magnetic_atom": -0.3}, {"order": "parallel spins", "energy_meV_per_magnetic_atom": 0}, {"order": "spins opposed in 1/3 of the Am–Am pairs at 3.70 Å and 1/3 at 6.22 Å", "energy_meV_per_magnetic_atom": 3.7}, {"order": "spins opposed in 1/3 of the Am–Am pairs at 3.70 Å and 2/3 at 6.22 Å", "energy_meV_per_magnetic_atom": 3.7}]}, "structure": {"cell": {"a": 7.407, "c": 17.533}, "sites": [["Mg", "3a", 0, 0, 0], ["Mg", "3b", 0, 0, 0.5], ["Am", "9d", 0.5, 0, 0.5], ["Sb", "9e", 0.5, 0, 0], ["O", "6c", 0, 0, 0.1136], ["O", "18h", 0.1348, 0.8652, 0.6876], ["O", "18h", 0.144, 0.856, 0.4429]], "relaxed_in": "r²SCAN", "starting_structure": "a guess, made by putting other elements into another crystal's structure, with its cell estimated from like compounds, by learned potentials and a fit to DFT's volumes"}, "ground_state": {"method": "r²SCAN", "program": "dft", "energy_above_hull_meV_per_atom": 0}, "notes_on_the_results": {"notes": ["By their coarse meshes of k-points, the list's energies can be several meV off.", "The magnetic order is undecided, since the lowest states are too close to rank with confidence. One of them has opposed spins and no net moment, and the values are for another.", "No state is clearly lower than this one, of those found from eight collinear starts. The list's distances and energies, per Am, are from rougher runs with fewer k-points, on the structure relaxed from parallel spins. With the full k-points, and relaxed only where that promised a gain, the best other state lies 0.2 meV per Am lower. That is so slight that parallel spins are shown by convention. The gap depends on the order: in r²SCAN and on the same k-points, another state, with opposed spins and no net moment, has a gap that is 0.10 eV wider. The list leaves out further states, from +7.1 up."]}}